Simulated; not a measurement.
{"formula": "ZrFe2", "space_group": "Fd-3m", "property": "surface energy and work function", "of": {"face": "(1 1 0)", "terminations": ["ZrFe, with Fe at 1.26 Å beneath it as cut", "Fe, with ZrFe at 1.25 Å beneath it as cut"]}, "method": {"name": "r²SCAN on a slab", "program": "dft", "known_error": "In our r²SCAN tests on four faces of Fe and Ni, work functions were 0.25 to 1.0 eV too low, and Fe's mean surface energy matched measurement; other magnets' are untested."}, "notes": ["The slab was started in the crystal's magnetic order, and no other was tried at the face.", "The surface stress is rough: in our test on one face of a metal, it went from 0.8 to 1.9 N/m with the mesh and the thickness.", "The moments are sizes, for each element's outermost atoms, however deep those lie. Each is within a sphere whose radius is about 0.4 of its atom's shortest bond, so a change in that bond at the face changes the value by that alone.", "The cut breaks 39.3 Zr–Fe (2.94 Å), 16.8 Fe–Fe (2.51 Å) and 5.6 Zr–Zr (3.07 Å) bonds per nm², for the two new faces together.", "The slab's two sides differ, so its energy and stress are their means, and any pair of numbers is in the order of the terminations.", "The slab is bare and stoichiometric. A learned potential (PET-OMat) chose its cut and starting positions, from which r²SCAN relaxed it, with its middle held. A reconstruction may have been missed, and no other thickness was tried.", "The remaining notes are on the crystal's structure and ground state.", "r²SCAN can give a metal moments that are too large, or that the real one lacks, and can choose the wrong order."], "structure": {"origin_choice": 2, "cell": {"a": 7.101}, "sites": [["Zr", "8a", 0.125, 0.125, 0.125], ["Fe", "16d", 0.5, 0.5, 0.5]], "relaxed_in": "r²SCAN", "starting_structure": "a measured one from the Crystallography Open Database", "slab": {"atoms": 30, "thickness_A": 12.6, "surface_cell": {"a": 5.02, "b": 7.1, "gamma": 90.0}}}, "values": {"mean_surface_energy_J_per_m2": 2.48, "work_function_eV": [3.8, 4.0], "mean_tensile_surface_stress_averaged_over_directions_N_per_m": 1.5, "outer_atoms_move_out_from_slab_middle_A": [{"Zr": -0.01, "Fe": -0.17}, {"Fe": -0.13}], "moment_within_spheres_of_topmost_atoms_μB": [{"Zr": 0.92, "Fe": 2.75}, {"Zr": 0.66, "Fe": 2.9}], "their_moment_within_spheres_in_the_crystal_μB": [{"Zr": 0.72, "Fe": 2.51}, {"Zr": 0.72, "Fe": 2.51}]}, "ground_state": {"method": "r²SCAN", "program": "dft", "energy_above_hull_meV_per_atom": 0, "magnetic_order": "ferrimagnetic"}, "notes_on_the_results": {"notes": ["Another cut of this face gives 2.49 J/m², as the mean of its two sides.", "Another cut of this face gives 2.51 J/m²."]}, "run_times": {"this_property": ["The learned potential PET-OMat, first guess at the structure, which DFT may not use (6 atoms): 13 s on 4 vCPUs (AMD EPYC).", "The learned potential PET-OMat, screening and relaxations of candidate slabs, 4 runs (at most 96 atoms): from 27 s (1 face) to 89 s (7 faces) on 16 vCPUs, summing to 3.1 min.", "r²SCAN relaxation in a fixed cell, 7 runs (spin-polarised, cell with vacuum): from 29 s (18 atoms, 64 k-points, 4 steps) to 7.2 min (60 atoms, 24 k-points, 5 steps) on 16 vCPUs (AMD EPYC), summing to 19 min.", "r²SCAN single point, 7 runs (spin-polarised): from 42 s (18 atoms, 121 k-points, cell with vacuum) to 6.4 min (60 atoms, 44 k-points, cell with vacuum) on 16 vCPUs, summing to 20 min.", "r²SCAN single point, 5 runs (spin-polarised): from 63 s (6 atoms, 1,936 k-points) to 4.3 min (12 atoms, 1,216 k-points) on 4 vCPUs, summing to 13 min.", "r²SCAN single point (36 atoms, 64 k-points, spin-polarised, cell with vacuum): 8 s on one H100 GPU.", "Together these used 12 vCPU-hours and 8 s of an H100.", "These runs were for 7 cuts of its faces together."]}}